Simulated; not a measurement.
{"formula": "SrRhZnSn2", "space_group": "P4/nmm", "property": "optical response and colour of a metal", "method": {"name": "r²SCAN", "program": "dft", "known_error": "In our tests on 21 metals, its reflectance near 633 nm missed the measured one by 4 percentage points in the median, but by 19 to 28 in copper, TiN and AuAl₂, and in an earlier test by 38 in VN."}, "notes": ["The spectrum is that of independent particles, without local fields or spin–orbit coupling. The free electrons' damping isn't calculated, but taken as 0.1 eV. The transitions between bands are smeared by 0.1 eV, and their lifetimes, which would smooth peaks and dips, are left out.", "A reflectance is a flat surface's at normal incidence, and the colour is that of its mirror reflection in daylight. They and ε are means over polarisations. The film is free-standing and has that mean ε, and the sunlight is AM1.5G. The sphere is far smaller than the wavelength, and a value for a range is a mean over photon energy. The dip is the lowest clear local minimum from 390 to 750 nm, and its place is only rough.", "The lowest plasmon is taken as the first energy at which ε₁ rises through zero with an ε₂ under 2, or under 5 if that zero is sharp. The strongest peak of energy loss can lie far higher. Over 8 eV ε₁ often grazes zero, so the plasmon can be many eV wide, and another zero could have counted. Its energy hasn't been tested against measurement."], "values": {"unscreened_plasma_energy_of_free_electrons_eV": 4.59, "least_unscreened_plasma_energy_over_polarisations_eV": 3.41, "polarisation_of_plasmon_and_onset": "across c", "lowest_plasmon_eV": 12.06, "interband_onset_eV": null, "reflectance_percent": {"450 nm": 45, "550 nm": 59, "633 nm": 59, "650 nm": 58}, "permittivity_at_633_nm": {"ε1": -2.5, "ε2": 20}, "dip_in_reflectance": {"wavelength_nm": 740, "reflectance_percent": 54}, "interband_ε2": {"0.5 eV": 60, "0.75 eV": 36, "1 eV": 29, "1.25 eV": 21, "1.5 eV": 17, "2 eV": 20, "3 eV": 9.8, "5 eV": 5.7}, "plasmonic_quality_−ε1/ε2_at_633_nm": 0.13, "colour_CIELAB": {"L*": 81, "a*": -3, "b*": 12, "C*": 13}, "sunlight_absorbed_by_an_opaque_piece_percent": 40, "daylight_through_a_10_nm_film_percent": 28, "width_of_hyperbolic_range_eV": 0.0, "absorption_of_a_small_sphere_in_water_um2_per_um3": {"400 to 700 nm": 22, "700 to 1350 nm": 6.9}, "mean_interband_ε2_from_800_to_2500_nm": 30}, "structure": {"origin_choice": 2, "cell": {"a": 4.607, "c": 10.963}, "sites": [["Sr", "2c", 0.25, 0.25, 0.2499], ["Rh", "2c", 0.25, 0.25, 0.6188], ["Zn", "2a", 0.75, 0.25, 0], ["Sn", "2b", 0.75, 0.25, 0.5], ["Sn", "2c", 0.25, 0.25, 0.8564]], "relaxed_in": "r²SCAN", "starting_structure": "a calculated one from the Open Quantum Materials Database"}, "ground_state": {"method": "r²SCAN", "program": "dft", "energy_above_hull_meV_per_atom": 40, "magnetic_order": "none"}, "notes_on_the_results": {"notes": ["The free electrons' plasma energy is 4.59 eV (5.1 across c and 3.4 along c). The plasmon is given for light polarised across c, where the crystal conducts best. That polarisation's ε₁ first rises through zero at 1.51 eV, but with an ε₂ of 14 that is too damped to count as a plasmon. The lowest zero that is sharp, or has little loss, is the plasmon at 12.06 eV.", "For light polarised across c, the ε₂ of the transitions between bands is already over 1 at 0.3 eV, the lowest energy that is looked at, so no onset is given. A clear window, in which it stays under 1 just above the plasmon, is looked for only where the plasmon lies under 5 eV.", "At 633 nm, by axis, ε is 2.0 + 23i across c and −12 + 14i along c. Depending on the polarisation, it reflects 55% across c and 68% along c, a contrast of 13 points.", "The absorption of a small sphere of it in water has no strong, clear peak between 0.5 and 5 eV, but rises to 85 μm² per μm³ by 5 eV. The sphere's plasmon needs ε₁ near −3.5 and a small ε₂.", "From 1.51 eV to 2.00 eV, ε₁ is negative for one polarisation and positive for another, and that is the widest of several such stretches. But to count as hyperbolic it has to be larger in size than ε₂ in both, and no such range is 0.05 eV wide. Within that stretch it comes nearest at 1.76 eV, where ε is 4.5 + 17i across c and −11 + 18i along c."]}, "run_times": {"this_property": ["r²SCAN single point with independent-particle optics (10 atoms, 256 k-points, 128-point k-mesh for the optics, 156 bands, k·p interpolation between the k-points): 2.1 min on 4 vCPUs (AMD EPYC)."]}}